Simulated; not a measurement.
{"formula": "CuPtRhS4", "space_group": "Imma", "property": "electronic permittivity and Born charges", "method": {"name": "HSE06 perturbation theory, with the ions held, on the structure from r²SCAN", "program": "dft", "known_error": "In our tests of HSE06 on 19 crystals without moments, the electronic permittivity was typically 2% from the measured one, and at worst 35% too low."}, "notes": ["The indices and the reflectance, at normal incidence, hold well below the gap and above the vibrations, and the polarisability is by Clausius and Mossotti's relation. A single permittivity is a mean over directions, and the single index and the reflectance follow from the mean electronic permittivity. The principal indices are listed lowest first, and the birefringence is their spread.", "Tensors have x along a and y in the plane of a and b, and a Born tensor is that of the atom at its site's listed position, with a row for each direction of the field. An element's sites are numbered in the structure's order.", "The structure's stability wasn't tested in HSE06.", "The values leave out spin–orbit coupling.", "The remaining notes are on the crystal's structure and ground state.", "r²SCAN puts Cu's and Ag's filled d levels too high, so such a compound's gap is typically 0.6 to 1.1 eV too narrow, and can close."], "caution": "Some of these results are doubtful; see the notes after them.", "values": {"electronic_permittivity": 11.5, "refractive_index": 3.4, "principal_refractive_indices": [3.354, 3.401, 3.433], "birefringence": 0.079, "reflectance_below_the_gap": 0.297, "electronic_polarisability_Å3_per_formula_unit": 22.5, "electronic_permittivity_tensor": [[11.2, 0, 0], [0, 11.8, 0], [0, 0, 11.6]], "born_charges_e": [{"site": "Cu", "mean": 0.18, "tensor": [[0.19, 0, 0], [0, 0.2, 0], [0, 0, 0.15]]}, {"site": "Pt", "mean": 1.45, "tensor": [[0.58, 0, 0], [0, 2.27, 0.99], [0, 0.83, 1.5]]}, {"site": "Rh", "mean": 1.02, "tensor": [[1.43, 0, 0.5], [0, 0.74, 0], [0.6, 0, 0.9]]}, {"site": "S1", "mean": -0.69, "tensor": [[-0.79, 0, 0], [0, -0.4, -0.38], [0, -0.38, -0.88]]}, {"site": "S2", "mean": -0.63, "tensor": [[-0.3, 0, -0.42], [0, -1.2, 0], [-0.43, 0, -0.4]]}]}, "structure": {"cell": {"a": 6.953, "b": 7.032, "c": 9.889}, "sites": [["Cu", "4e", 0, 0.25, 0.6298], ["Pt", "4a", 0, 0, 0], ["Rh", "4c", 0.25, 0.25, 0.25], ["S", "8h", 0, 0.021, 0.2415], ["S", "8i", 0.2326, 0.25, 0.0107]], "relaxed_in": "r²SCAN", "starting_structure": "a calculated one from the Alexandria database"}, "ground_state": {"method": "r²SCAN", "program": "dft", "energy_above_hull_meV_per_atom": 0, "magnetic_order": "none"}, "notes_on_the_results": {"notes": ["Where the gap without exact exchange is narrow or closed, as it is here, HSE06's electronic permittivity can be far off."]}, "run_times": {"this_property": ["HSE06 single point (14 atoms, 45 k-points): 15 s on 16 vCPUs (AMD EPYC).", "HSE06 DFPT permittivity and Born charges with their ground state (14 atoms, 45 k-points, further k-points of its own for the field's response): 2.7 min on 32 vCPUs (Intel Xeon).", "Together these used 89 vCPU-minutes."]}}